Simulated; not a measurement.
{"material": "amorphous Ge₃₄Sn₁₃Se₅₃", "family": "selector and phase-change alloys", "design": {"base": "Se", "second": "Ge", "second_percent": 34, "third": "Sn", "third_percent": 13, "fourth": null, "fourth_percent": 0}, "nominal_atomic_percent": {"Ge": 34.0, "Se": 53.0, "Sn": 13.0}, "method": "One cell of this glass, which learned potentials quenched from the melt and DFT then relaxed. One cell's values scatter about the glass's. The melts were cooled under a load, which was chosen to bring six trial glasses near their measured densities. So fast a quench leaves more disorder than a real glass has, and the composition may really crystallise or unmix. VASP then calculated the cells in r²SCAN+rVV10 at one k-point, without spin. A cell counts as relaxed if no force is over 0.15 eV/Å. A learned potential proposes how the ions follow a strain or a field, and directions in which it slides are pinned. That can leave one cell's modulus a fifth too high. The moduli are Voigt's averages, an upper bound. Neighbours are counted within 0.4 Å of the sum of their covalent radii but not across four-membered rings, and their means are over the atoms. The mean bond length averages each kind of bond's median. The formation energy is from the elements' crystals and molecules, whose runs had their own cutoff and k-meshes, with no correction. The electrons' responses are plain r²SCAN's. The spectrum is of independent electrons on a finer mesh, with the empty bands raised by HSE06's shift. Tauc's line is fitted where α is 100,000 to 400,000 per cm. The index is at 1550 nm, from that spectrum alone. The index leaves out the defects' absorption, below the Tauc gap or under 0.25 eV in r²SCAN. A nearly gapless cell's index can be a fifth from the others'.", "check_against_measurements": {"summary": "Against measurements on chalcogenide films and glasses, this method's mean error, and its root-mean-square error in a change, were: density 3% low and 4% (32 cases, and 1 with no value); Young's modulus 14% low and 20% (32 cases); index 7% high and 11% (18 cases); dielectric constant κ 4% high and 24% (8 cases, and 2 with no value); Tauc gap 22% low and 29% (27 cases). Over amorphous materials of all sorts, they were 1% high and 2% for 50 bond lengths, and 1% high and 13% for 53 coordination numbers. Between like materials the Tauc gap did no better than predicting no change. There were too few cases to judge dielectric constant κ. No formation energy or thermal conductivity was compared.", "properties": {"density": {"bar": "met", "least_change_taken_as_resolved": "10%"}, "Young's modulus": {"bar": "missed, with an error in a change of 20%, against a bar of 13% and 44% for predicting no change", "least_change_taken_as_resolved": "22%"}, "refractive index": {"bar": "missed, with an error in a change of 11%, against a bar of 3.5% and 22% for predicting no change", "least_change_taken_as_resolved": "13%"}, "mean bond length": {"bar": "missed, with an error in a change of 2.7% among films, against a bar of 2% and 22% for predicting no change", "least_change_taken_as_resolved": "4%"}, "mean coordination number": {"bar": "missed, with an error in a change of 13% (15% among films), against a bar of 10% and 69% for predicting no change", "least_change_taken_as_resolved": "17%"}}, "failed": {"Tauc gap, between like materials": "an error in a change of 29%, against a bar of 9% and 24% for predicting no change"}}, "atoms_in_the_cell": {"Ge": 34, "Se": 53, "Sn": 13}, "density_g_per_cm3": 4.918, "youngs_modulus_gpa": 23.832, "mean_coordination": 2.9, "mean_bond_length_angstrom": 2.568, "formation_energy_ev_per_atom": -0.21, "bulk_modulus_gpa": 20.224, "shear_modulus_gpa": 9.141, "failures": [], "structure_from_the_learned_potential": {"cubic_cell_side_angstrom": 13.983, "positions_angstrom": {"Ge": [[4.393, 6.842, 4.982], [2.294, 0.419, 5.379], [0.827, 2.523, 2.354], [8.927, 9.232, 0.374], [13.062, 12.365, 9.088], [5.029, 10.319, 12.741], [6.625, 11.34, 0.496], [9.61, 0.107, 7.505], [8.741, 12.422, 2.129], [8.954, 0.53, 11.441], [11.85, 3.623, 3.475], [10.193, 3.552, 9.448], [0.006, 0.751, 6.388], [11.304, 8.487, 0.785], [11.54, 9.935, 11.906], [4.807, 3.495, 5.783], [1.074, 8.58, 6.106], [4.138, 6.547, 12.538], [7.188, 4.197, 12.862], [10.34, 0.34, 4.596], [11.982, 7.438, 4.299], [11.407, 10.721, 3.683], [2.37, 5.049, 13.32], [2.276, 3.605, 9.89], [8.131, 2.397, 10.106], [9.913, 3.082, 0.194], [6.455, 6.543, 6.252], [12.752, 5.336, 9.303], [13.666, 7.74, 9.249], [3.289, 13.095, 13.56], [2.007, 1.202, 13.035], [1.063, 11.109, 6.37], [11.568, 10.351, 8.276], [13.198, 1.702, 8.904]], "Se": [[1.306, 6.059, 1.183], [11.128, 13.113, 2.555], [9.817, 11.17, 6.855], [5.407, 13.625, 0.584], [6.444, 9.444, 10.999], [11.07, 2.266, 7.542], [5.895, 3.082, 3.738], [10.391, 13.417, 9.843], [11.961, 5.105, 5.39], [8.321, 6.646, 4.82], [1.537, 11.551, 8.669], [10.422, 0.861, 13.221], [12.855, 9.95, 1.847], [0.523, 7.396, 4.137], [7.046, 13.105, 11.567], [4.861, 6.738, 2.657], [6.913, 8.233, 7.84], [0.369, 3.83, 8.079], [9.39, 4.722, 12.325], [6.332, 6.36, 13.483], [4.246, 6.497, 10.209], [9.098, 10.026, 2.827], [5.522, 10.439, 2.582], [13.324, 11.492, 11.498], [7.88, 13.254, 4.428], [13.198, 1.664, 4.124], [6.118, 3.381, 10.892], [13.141, 12.467, 5.868], [9.976, 11.156, 13.173], [3.477, 2.952, 13.834], [12.113, 3.56, 10.886], [3.338, 8.65, 13.379], [11.18, 6.426, 2.069], [2.929, 12.071, 5.169], [10.396, 9.109, 9.989], [1.649, 1.226, 10.722], [12.481, 8.396, 7.177], [2.638, 0.881, 3.007], [7.385, 1.317, 8.142], [6.186, 4.523, 7.455], [5.922, 11.826, 7.832], [3.586, 8.976, 5.47], [0.885, 4.881, 11.549], [9.629, 2.629, 3.594], [3.994, 1.48, 6.754], [1.961, 11.501, 0.708], [10.38, 5.744, 8.568], [3.653, 11.924, 11.481], [0.008, 1.014, 0.425], [12.508, 7.95, 12.768], [2.91, 5.005, 5.497], [7.432, 2.654, 0.611], [1.746, 7.33, 8.035]], "Sn": [[6.926, 6.76, 10.361], [4.626, 9.561, 8.742], [5.307, 13.915, 9.536], [9.398, 4.302, 6.047], [7.447, 10.652, 5.587], [1.257, 9.644, 10.738], [5.159, 13.066, 3.315], [3.161, 4.415, 2.613], [7.341, 5.155, 2.619], [0.492, 12.99, 2.401], [12.622, 4.441, 0.91], [3.076, 9.193, 2.287], [8.291, 11.335, 9.597]]}}, "structure_relaxed_by_dft": {"cubic_cell_side_angstrom": 14.041, "positions_angstrom": {"Ge": [[4.404, 6.832, 5.164], [2.205, 0.461, 5.326], [0.676, 2.484, 2.182], [9.212, 9.296, 0.397], [13.112, 12.433, 8.847], [5.043, 10.42, 12.716], [6.598, 11.528, 0.415], [9.692, 0.074, 7.582], [8.703, 12.442, 2.219], [8.971, 0.509, 11.536], [11.826, 3.642, 3.357], [10.289, 3.459, 9.435], [13.984, 1.078, 6.335], [11.582, 8.605, 0.869], [11.792, 10.127, 12.014], [4.834, 3.459, 5.863], [1.144, 8.464, 6.279], [4.188, 6.674, 12.616], [7.245, 4.257, 12.937], [10.206, 0.379, 4.664], [12.291, 7.432, 4.316], [11.441, 10.888, 3.861], [2.518, 5.11, 13.437], [2.34, 3.451, 9.738], [8.193, 2.376, 10.182], [9.962, 3.102, 0.266], [6.535, 6.485, 6.292], [12.875, 5.302, 9.563], [13.776, 7.763, 9.418], [3.117, 13.311, 13.466], [1.954, 1.611, 12.84], [0.524, 11.037, 5.891], [11.66, 10.275, 8.273], [13.463, 1.679, 8.975]], "Se": [[1.171, 6.211, 1.022], [11.051, 13.206, 2.633], [9.802, 11.094, 6.956], [5.296, 13.691, 0.557], [6.513, 9.493, 11.024], [11.047, 2.231, 7.481], [5.714, 3.103, 3.718], [10.456, 13.487, 9.964], [12.076, 5.054, 5.324], [8.315, 6.666, 4.768], [1.352, 11.493, 8.283], [10.449, 0.88, 13.306], [13.019, 9.998, 2.189], [0.731, 7.149, 4.243], [7.053, 13.124, 11.647], [4.662, 6.726, 2.777], [6.962, 8.194, 7.891], [0.322, 3.914, 8.114], [9.466, 4.76, 12.436], [6.402, 6.452, 13.535], [4.345, 6.537, 10.292], [9.208, 10.04, 2.833], [5.587, 10.485, 2.546], [13.499, 11.663, 11.442], [7.792, 13.208, 4.483], [13.143, 1.649, 3.975], [6.195, 3.476, 10.938], [12.835, 13.014, 6.065], [10.228, 11.298, 13.338], [3.725, 3.375, 0.429], [12.169, 3.314, 10.927], [3.36, 8.763, 13.471], [11.387, 6.495, 2.042], [2.632, 12.134, 4.996], [10.507, 9.271, 10.173], [1.599, 1.064, 10.29], [12.463, 8.178, 7.332], [2.557, 0.983, 2.958], [7.474, 1.219, 8.226], [6.406, 4.395, 7.448], [5.862, 11.778, 7.759], [3.757, 8.999, 5.707], [1.053, 4.422, 11.738], [9.552, 2.732, 3.612], [4.037, 1.374, 6.711], [1.978, 11.564, 0.651], [10.556, 5.678, 8.667], [3.625, 11.963, 11.407], [14.002, 0.927, 0.376], [12.82, 8.164, 12.903], [3.025, 5.022, 5.937], [7.468, 2.691, 0.611], [1.741, 7.11, 8.27]], "Sn": [[7.03, 6.821, 10.48], [4.607, 9.468, 8.707], [5.35, 13.817, 9.552], [9.516, 4.325, 6.043], [7.421, 10.575, 5.714], [1.39, 9.897, 10.564], [5.029, 13.077, 3.307], [2.771, 4.598, 2.754], [7.157, 5.171, 2.628], [0.53, 13.003, 2.362], [12.813, 4.564, 0.772], [3.105, 9.367, 2.319], [8.417, 11.366, 9.644]]}}, "run_times": ["melt and quench on a learned NEP in LAMMPS, and an anneal on PET-MAD-S 1.6, 6 runs (100 atoms): 1,340 to 1,678 s each on 4 vCPUs (AMD EPYC).", "r²SCAN+rVV10 relaxation in VASP, 6 runs (100 atoms): 600 to 1,489 s each on 16 vCPUs (AMD EPYC).", "r²SCAN response to a field in VASP, 3 runs (100 atoms): 1,015 to 3,362 s each on 16 vCPUs (AMD EPYC, Intel Xeon).", "r²SCAN+rVV10 force constants in VASP, 3 runs (100 atoms): 338 to 654 s each on 16 vCPUs (AMD EPYC, Intel Xeon).", "r²SCAN+rVV10 elastic constants in VASP, 6 runs (100 atoms): 866 to 1,451 s each on 16 vCPUs (AMD EPYC).", "HSE06 levels in VASP, 4 runs (100 atoms): 188 to 211 s each on 16 vCPUs (AMD EPYC).", "r²SCAN optical spectrum in VASP, 4 runs (100 atoms): 448 to 596 s each on 16 vCPUs (AMD EPYC).", "r²SCAN response to a field in VASP, with no result: 98 s on 16 vCPUs (AMD EPYC)."]}